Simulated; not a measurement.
{"formula": "Sc3NiAl2", "space_group": "P4/mmm", "property": "Bader charges", "method": {"name": "r²SCAN, with Bader's analysis of the density", "program": "our DFT code", "known_error": "In our tests on over 100 crystals, our DFT code's and VASP's mean charges of an element differed by 0.01 e in the median, and by about 0.3 e at most, in perchlorates, where our DFT code's match a calculation with all the electrons."}, "notes": ["Sites are numbered by element in the order of the structure's list, and are given only where an element's atoms differ by 0.05 e or more.", "A Bader charge is not an oxidation state: in a salt it's usually smaller, and in an alloy it also counts how the atoms share the space.", "Our own script averages the atoms' charges, and gives any maximum of the density on a bond between two like atoms of a non-metal or metalloid to those atoms.", "Electrons between the atoms, as in an electride, count as an atom's unless the density has a maximum there."], "structure": {"cell": {"a": 3.258, "c": 10.201}, "sites": [["Sc", "1a", 0, 0, 0], ["Sc", "2g", 0, 0, 0.3541], ["Ni", "1d", 0.5, 0.5, 0.5], ["Al", "2h", 0.5, 0.5, 0.1763]], "relaxed_in": "r²SCAN", "starting_structure": "a calculated one from the Alexandria database"}, "values": {"mean_charges_e": {"Sc": 1.37, "Ni": -1.66, "Al": -1.23}, "charges_of_unlike_sites_e": {"Sc1": 1.29, "Sc2": 1.41}, "mean_basin_volumes_Å3": {"Sc": 11.9, "Ni": 21.9, "Al": 25.3}}, "ground_state": {"method": "r²SCAN", "program": "our DFT code", "energy_above_hull_meV_per_atom": 55, "magnetic_order": "none"}, "run_times": {"this_property": ["Our DFT code, r²SCAN single point with Bader charges (6 atoms, 864 k-points): 16 s on 4 vCPUs (AMD EPYC)."]}}